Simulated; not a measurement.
{"material": "amorphous Ga₀.₆La₀.₄O₁.₅ on 4H-SiC", "family": "amorphous insulators on GaN and silicon carbide", "design": {"channel": "4H-SiC", "host": "Ga", "guest": "La", "share": 0.4, "nitrogen": 0}, "what": "one periodic stack of amorphous Ga₀.₆La₀.₄O₁.₅ and 4H-SiC(0001), with two interfaces", "formula": "Ga24La16C120H24O72Si120", "method": "Quenched from the melt with the learned potential PET-MAD, and partly relaxed in r²SCAN with the channel's inner planes held. The barriers use this stack's line-up, HSE06 edges for the channel, and dielectric-dependent PBE0 edges for the vibrating glass. The channel is two mirrored halves, whose backs are capped with hydrogen and face each other across a gap.", "check_against_measurements": {"summary": "Barriers for holes were compared with 18 photoemission values from three groups, mostly of simple oxides on GaN. A change of insulator within one group's values was 0.63 eV off, against 1.03 eV for predicting no change, but among the metal oxides alone it was hardly better than predicting no change. Barriers for electrons failed the same check (1.6 eV off, no better than no change), and oxynitrides, the interface's own dipole and the other properties are unchecked.", "properties": {"barrier for holes": {"bar": "missed, with an error in a change of 0.63 eV, where 0.5 was allowed and predicting no change gives 1.03", "least_change_taken_as_resolved": "0.65 eV"}}, "failed": {"barrier for electrons": "an error in a change of 1.63 eV, against a bar of 0.50 and 1.60 for predicting no change"}}, "known_limit": "Against 12 measured cases on GaN and SiC, ten of this method's conduction edges were within about 0.8 eV, as often high as low. MgO's was about 3 eV too low, and that of an oxide of Al and Ti 1.5 eV too high. So a change in the barrier for electrons between insulators was no better than predicting none.", "caveats": ["By our own rule, a cell is partly crystallised if its cations' strongest Bragg peak is over half a perfect crystal's. Glassy ones have 0.15 to 0.4 of it, and some lie between.", "The hybrid's gaps of these glasses can miss those of real films by about 2 eV either way. Silica's is 9.9 eV against a measured 8.9 (Afanas'ev and Stesmans, 2000), and MgO's barriers on GaN are 2.3 eV for holes and 0.1 for electrons, against a measured 1.2 and 2.8 (Supardan and colleagues, 2019)."], "quench_ps": 13.8, "partly_crystallised": false, "strongest_bragg_peak_of_the_cations": 0.259, "barriers_ev": {"electrons": -0.881, "holes": 2.94}, "r2scan_gap_at_one_k_point_ev": 1.913, "largest_force_left_ev_angstrom": 0.066, "structure_from_learned_potential": {"lattice_angstrom": [[9.228, 5.328, 0.0], [-9.228, 5.328, 0.0], [0.0, 0.0, 46.218]], "sites_fractional": [["Si", 0.9979, 0.4931, 0.5927], ["Si", 0.1672, 0.8369, 0.5924], ["Si", 0.0018, 0.003, 0.594], ["Si", 0.1671, 0.3338, 0.5922], ["Si", 0.3321, 0.6691, 0.593], ["Si", 0.3368, 0.1717, 0.592], ["Si", 0.4955, 0.5004, 0.5928], ["Si", 0.6675, 0.8291, 0.5943], ["Si", 0.4987, 0.0056, 0.5934], ["Si", 0.6687, 0.341, 0.5929], ["Si", 0.8379, 0.6669, 0.5941], ["Si", 0.8221, 0.1595, 0.5923], ["C", 0.1647, 0.6671, 0.5801], ["C", 0.3324, 0.0018, 0.5789], ["C", 0.1674, 0.1678, 0.5792], ["C", 0.3315, 0.5026, 0.5789], ["C", 0.5014, 0.8361, 0.5807], ["C", 0.5003, 0.3373, 0.579], ["C", 0.6676, 0.6638, 0.5802], ["C", 0.8326, 0.997, 0.58], ["C", 0.663, 0.1703, 0.5788], ["C", 0.8371, 0.5025, 0.5791], ["C", 0.0003, 0.8359, 0.5798], ["C", 0.9964, 0.327, 0.5794], ["Si", 0.1662, 0.6669, 0.5387], ["Si", 0.3332, 0.0002, 0.5383], ["Si", 0.1664, 0.1666, 0.5384], ["Si", 0.3331, 0.5006, 0.5383], ["Si", 0.5005, 0.8339, 0.5391], ["Si", 0.5001, 0.3341, 0.5384], ["Si", 0.667, 0.6661, 0.539], ["Si", 0.8333, 0.9991, 0.5388], ["Si", 0.6658, 0.1674, 0.5384], ["Si", 0.8339, 0.5005, 0.5385], ["Si", 0.9997, 0.8338, 0.5387], ["Si", 0.999, 0.332, 0.5385], ["C", 0.1667, 0.5, 0.525], ["C", 0.3333, 0.8333, 0.525], ["C", 0.1667, 1.0, 0.525], ["C", 0.3333, 0.3333, 0.525], ["C", 0.5, 0.6667, 0.525], ["C", 0.5, 0.1667, 0.525], ["C", 0.6667, 0.5, 0.525], ["C", 0.8333, 0.8333, 0.525], ["C", 0.6667, 1.0, 0.525], ["C", 0.8333, 0.3333, 0.525], ["C", 0.0, 0.6667, 0.525], ["C", 0.0, 0.1667, 0.525], ["Si", 0.1667, 0.5, 0.484], ["Si", 0.3333, 0.8333, 0.484], ["Si", 0.1667, 1.0, 0.484], ["Si", 0.3333, 0.3333, 0.484], ["Si", 0.5, 0.6667, 0.484], ["Si", 0.5, 0.1667, 0.484], ["Si", 0.6667, 0.5, 0.484], ["Si", 0.8333, 0.8333, 0.484], ["Si", 0.6667, 1.0, 0.484], ["Si", 0.8333, 0.3333, 0.484], ["Si", 0.0, 0.6667, 0.484], ["Si", 0.0, 0.1667, 0.484], ["C", 0.1667, 0.6667, 0.4703], ["C", 0.3333, 0.0, 0.4703], ["C", 0.1667, 0.1667, 0.4703], ["C", 0.3333, 0.5, 0.4703], ["C", 0.5, 0.8333, 0.4703], ["C", 0.5, 0.3333, 0.4703], ["C", 0.6667, 0.6667, 0.4703], ["C", 0.8333, 0.0, 0.4703], ["C", 0.6667, 0.1667, 0.4703], ["C", 0.8333, 0.5, 0.4703], ["C", 0.0, 0.8333, 0.4703], ["C", 0.0, 0.3333, 0.4703], ["Si", 0.1667, 0.6667, 0.4295], ["Si", 0.3333, 0.0, 0.4295], ["Si", 0.1667, 0.1667, 0.4295], ["Si", 0.3333, 0.5, 0.4295], ["Si", 0.5, 0.8333, 0.4295], ["Si", 0.5, 0.3333, 0.4295], ["Si", 0.6667, 0.6667, 0.4295], ["Si", 0.8333, 0.0, 0.4295], ["Si", 0.6667, 0.1667, 0.4295], ["Si", 0.8333, 0.5, 0.4295], ["Si", 0.0, 0.8333, 0.4295], ["Si", 0.0, 0.3333, 0.4295], ["C", 1.0, 0.5, 0.416], ["C", 0.1667, 0.8333, 0.416], ["C", 0.0, 0.0, 0.416], ["C", 0.1667, 0.3333, 0.416], ["C", 0.3333, 0.6667, 0.416], ["C", 0.3333, 0.1667, 0.416], ["C", 0.5, 0.5, 0.416], ["C", 0.6667, 0.8333, 0.416], ["C", 0.5, 1.0, 0.416], ["C", 0.6667, 0.3333, 0.416], ["C", 0.8333, 0.6667, 0.416], ["C", 0.8333, 0.1667, 0.416], ["Si", 1.0, 0.5, 0.375], ["Si", 0.1667, 0.8333, 0.375], ["Si", 0.0, 0.0, 0.375], ["Si", 0.1667, 0.3333, 0.375], ["Si", 0.3333, 0.6667, 0.375], ["Si", 0.3333, 0.1667, 0.375], ["Si", 0.5, 0.5, 0.375], ["Si", 0.6667, 0.8333, 0.375], ["Si", 0.5, 1.0, 0.375], ["Si", 0.6667, 0.3333, 0.375], ["Si", 0.8333, 0.6667, 0.375], ["Si", 0.8333, 0.1667, 0.375], ["C", 0.1667, 0.6667, 0.3614], ["C", 0.3333, 0.0, 0.3614], ["C", 0.1667, 0.1667, 0.3614], ["C", 0.3333, 0.5, 0.3614], ["C", 0.5, 0.8333, 0.3614], ["C", 0.5, 0.3333, 0.3614], ["C", 0.6667, 0.6667, 0.3614], ["C", 0.8333, 0.0, 0.3614], ["C", 0.6667, 0.1667, 0.3614], ["C", 0.8333, 0.5, 0.3614], ["C", 0.0, 0.8333, 0.3614], ["C", 0.0, 0.3333, 0.3614], ["H", 0.1667, 0.6667, 0.3382], ["H", 0.3333, 0.0, 0.3382], ["H", 0.1667, 0.1667, 0.3382], ["H", 0.3333, 0.5, 0.3382], ["H", 0.5, 0.8333, 0.3382], ["H", 0.5, 0.3333, 0.3382], ["H", 0.6667, 0.6667, 0.3382], ["H", 0.8333, 0.0, 0.3382], ["H", 0.6667, 0.1667, 0.3382], ["H", 0.8333, 0.5, 0.3382], ["H", 0.0, 0.8333, 0.3382], ["H", 0.0, 0.3333, 0.3382], ["Si", 0.9979, 0.5031, 0.9998], ["Si", 0.1677, 0.8405, 0.0009], ["Si", 0.9988, 0.0029, 0.0005], ["Si", 0.1655, 0.3348, 0.0], ["Si", 0.3333, 0.6701, 0.0015], ["Si", 0.3345, 0.1679, 1.0], ["Si", 0.4965, 0.4991, 0.0013], ["Si", 0.6682, 0.8381, 0.9986], ["Si", 0.504, 0.0028, 0.0007], ["Si", 0.6638, 0.3371, 0.9982], ["Si", 0.8347, 0.6713, 0.9986], ["Si", 0.8347, 0.1748, 0.0002], ["C", 0.1653, 0.6703, 0.0134], ["C", 0.3358, 0.003, 0.014], ["C", 0.1673, 0.1689, 0.0131], ["C", 0.3318, 0.5018, 0.0143], ["C", 0.5017, 0.8347, 0.0138], ["C", 0.4995, 0.3346, 0.0139], ["C", 0.6668, 0.6692, 0.0123], ["C", 0.8324, 0.0042, 0.0133], ["C", 0.6672, 0.1731, 0.0133], ["C", 0.8314, 0.5027, 0.0122], ["C", 0.9985, 0.8355, 0.0139], ["C", 0.0017, 0.339, 0.014], ["Si", 0.1662, 0.6671, 0.0545], ["Si", 0.3338, 0.0006, 0.0546], ["Si", 0.1668, 0.1671, 0.0543], ["Si", 0.3328, 0.5, 0.0548], ["Si", 0.5007, 0.8335, 0.0546], ["Si", 0.5001, 0.3331, 0.0545], ["Si", 0.6671, 0.6675, 0.054], ["Si", 0.8328, 0.0005, 0.0542], ["Si", 0.6668, 0.1683, 0.0542], ["Si", 0.8327, 0.5002, 0.0539], ["Si", 0.9994, 0.8334, 0.0545], ["Si", 0.0003, 0.3344, 0.0545], ["C", 0.1667, 0.5, 0.068], ["C", 0.3333, 0.8333, 0.068], ["C", 0.1667, 1.0, 0.068], ["C", 0.3333, 0.3333, 0.068], ["C", 0.5, 0.6667, 0.068], ["C", 0.5, 0.1667, 0.068], ["C", 0.6667, 0.5, 0.068], ["C", 0.8333, 0.8333, 0.068], ["C", 0.6667, 1.0, 0.068], ["C", 0.8333, 0.3333, 0.068], ["C", 0.0, 0.6667, 0.068], ["C", 0.0, 0.1667, 0.068], ["Si", 0.1667, 0.5, 0.109], ["Si", 0.3333, 0.8333, 0.109], ["Si", 0.1667, 1.0, 0.109], ["Si", 0.3333, 0.3333, 0.109], ["Si", 0.5, 0.6667, 0.109], ["Si", 0.5, 0.1667, 0.109], ["Si", 0.6667, 0.5, 0.109], ["Si", 0.8333, 0.8333, 0.109], ["Si", 0.6667, 1.0, 0.109], ["Si", 0.8333, 0.3333, 0.109], ["Si", 0.0, 0.6667, 0.109], ["Si", 0.0, 0.1667, 0.109], ["C", 0.1667, 0.6667, 0.1226], ["C", 0.3333, 0.0, 0.1226], ["C", 0.1667, 0.1667, 0.1226], ["C", 0.3333, 0.5, 0.1226], ["C", 0.5, 0.8333, 0.1226], ["C", 0.5, 0.3333, 0.1226], ["C", 0.6667, 0.6667, 0.1226], ["C", 0.8333, 0.0, 0.1226], ["C", 0.6667, 0.1667, 0.1226], ["C", 0.8333, 0.5, 0.1226], ["C", 0.0, 0.8333, 0.1226], ["C", 0.0, 0.3333, 0.1226], ["Si", 0.1667, 0.6667, 0.1634], ["Si", 0.3333, 0.0, 0.1634], ["Si", 0.1667, 0.1667, 0.1634], ["Si", 0.3333, 0.5, 0.1634], ["Si", 0.5, 0.8333, 0.1634], ["Si", 0.5, 0.3333, 0.1634], ["Si", 0.6667, 0.6667, 0.1634], ["Si", 0.8333, 0.0, 0.1634], ["Si", 0.6667, 0.1667, 0.1634], ["Si", 0.8333, 0.5, 0.1634], ["Si", 0.0, 0.8333, 0.1634], ["Si", 0.0, 0.3333, 0.1634], ["C", 1.0, 0.5, 0.1769], ["C", 0.1667, 0.8333, 0.1769], ["C", 0.0, 0.0, 0.1769], ["C", 0.1667, 0.3333, 0.1769], ["C", 0.3333, 0.6667, 0.1769], ["C", 0.3333, 0.1667, 0.1769], ["C", 0.5, 0.5, 0.1769], ["C", 0.6667, 0.8333, 0.1769], ["C", 0.5, 1.0, 0.1769], ["C", 0.6667, 0.3333, 0.1769], ["C", 0.8333, 0.6667, 0.1769], ["C", 0.8333, 0.1667, 0.1769], ["Si", 1.0, 0.5, 0.2179], ["Si", 0.1667, 0.8333, 0.2179], ["Si", 0.0, 0.0, 0.2179], ["Si", 0.1667, 0.3333, 0.2179], ["Si", 0.3333, 0.6667, 0.2179], ["Si", 0.3333, 0.1667, 0.2179], ["Si", 0.5, 0.5, 0.2179], ["Si", 0.6667, 0.8333, 0.2179], ["Si", 0.5, 1.0, 0.2179], ["Si", 0.6667, 0.3333, 0.2179], ["Si", 0.8333, 0.6667, 0.2179], ["Si", 0.8333, 0.1667, 0.2179], ["C", 0.1667, 0.6667, 0.2316], ["C", 0.3333, 0.0, 0.2316], ["C", 0.1667, 0.1667, 0.2316], ["C", 0.3333, 0.5, 0.2316], ["C", 0.5, 0.8333, 0.2316], ["C", 0.5, 0.3333, 0.2316], ["C", 0.6667, 0.6667, 0.2316], ["C", 0.8333, 0.0, 0.2316], ["C", 0.6667, 0.1667, 0.2316], ["C", 0.8333, 0.5, 0.2316], ["C", 0.0, 0.8333, 0.2316], ["C", 0.0, 0.3333, 0.2316], ["H", 0.1667, 0.6667, 0.2547], ["H", 0.3333, 0.0, 0.2547], ["H", 0.1667, 0.1667, 0.2547], ["H", 0.3333, 0.5, 0.2547], ["H", 0.5, 0.8333, 0.2547], ["H", 0.5, 0.3333, 0.2547], ["H", 0.6667, 0.6667, 0.2547], ["H", 0.8333, 0.0, 0.2547], ["H", 0.6667, 0.1667, 0.2547], ["H", 0.8333, 0.5, 0.2547], ["H", 0.0, 0.8333, 0.2547], ["H", 0.0, 0.3333, 0.2547], ["O", 0.0049, 0.4601, 0.8035], ["Ga", 0.1568, 0.4966, 0.9499], ["La", 0.3706, 0.9698, 0.9309], ["O", 0.5117, 0.7403, 0.7856], ["La", 0.8182, 0.5164, 0.921], ["O", 0.2657, 0.7675, 0.6892], ["O", 0.4831, 0.4848, 0.9659], ["Ga", 0.5186, 0.5795, 0.798], ["O", 0.6654, 0.8114, 0.6294], ["O", 0.0251, 0.1018, 0.6945], ["O", 0.6307, 0.6183, 0.8301], ["O", 0.5296, 0.2511, 0.7598], ["Ga", 0.8934, 0.0826, 0.8375], ["La", 0.2722, 0.2693, 0.7048], ["La", 0.7204, 0.2275, 0.7918], ["O", 0.7929, 0.1897, 0.8431], ["O", 0.0736, 0.2032, 0.8167], ["Ga", 0.1433, 0.6591, 0.8979], ["O", 0.4348, 0.1939, 0.9123], ["O", 0.999, 0.477, 0.6278], ["O", 0.1989, 0.2023, 0.7553], ["O", 0.9926, 0.9952, 0.9653], ["Ga", 0.6523, 0.4458, 0.7572], ["La", 0.8325, 0.0498, 0.9308], ["O", 0.7599, 0.5935, 0.8744], ["O", 0.9899, 0.1564, 0.875], ["O", 0.8972, 0.9097, 0.8475], ["Ga", 0.8256, 0.7112, 0.8429], ["O", 0.6708, 0.3629, 0.6274], ["O", 0.9524, 0.7722, 0.6972], ["O", 0.7131, 0.8309, 0.6914], ["Ga", 0.4064, 0.7308, 0.8642], ["O", 0.2065, 0.0372, 0.8648], ["O", 0.9528, 0.9212, 0.9124], ["O", 0.8423, 0.8857, 0.7443], ["La", 0.9617, 0.2274, 0.6594], ["O", 0.3185, 0.8187, 0.8859], ["O", 0.8826, 0.2858, 0.7515], ["O", 0.4937, 0.6452, 0.8815], ["O", 0.0445, 0.5572, 0.7166], ["Ga", 0.6308, 0.0763, 0.8668], ["O", 0.9877, 0.7385, 0.8229], ["O", 0.3975, 0.3416, 0.8557], ["O", 0.306, 0.5538, 0.7376], ["O", 0.0, 0.5054, 0.9636], ["O", 0.9756, 0.499, 0.8845], ["Ga", 0.4833, 0.3301, 0.9435], ["Ga", 0.947, 0.5947, 0.7958], ["O", 0.3252, 0.6621, 0.9657], ["Ga", 0.3262, 0.9513, 0.7064], ["O", 0.6553, 0.3511, 0.9621], ["Ga", 0.2393, 0.5925, 0.7042], ["Ga", 0.3912, 0.1863, 0.8748], ["O", 0.3342, 0.4282, 0.8024], ["O", 0.1676, 0.8483, 0.6288], ["O", 0.4759, 0.5013, 0.6286], ["La", 0.2964, 0.911, 0.8306], ["La", 0.062, 0.409, 0.8517], ["O", 0.493, 0.1205, 0.854], ["Ga", 0.2722, 0.2573, 0.8221], ["Ga", 0.3187, 0.5075, 0.6484], ["O", 0.5613, 0.4769, 0.9135], ["Ga", 0.1851, 0.0199, 0.6447], ["O", 0.8414, 0.1895, 0.9655], ["Ga", 0.9008, 0.9169, 0.7055], ["Ga", 0.5933, 0.9032, 0.8067], ["O", 0.7934, 0.007, 0.8015], ["Ga", 0.3347, 0.1377, 0.7641], ["La", 0.1335, 0.389, 0.7702], ["O", 0.164, 0.3423, 0.9644], ["O", 0.848, 0.6819, 0.9624], ["La", 0.566, 0.7414, 0.7341], ["O", 0.4906, 0.0133, 0.6285], ["O", 0.5133, 0.9971, 0.966], ["O", 0.8528, 0.6686, 0.6297], ["O", 0.5753, 0.5607, 0.7605], ["O", 0.2252, 0.5518, 0.9133], ["O", 0.7814, 0.495, 0.7275], ["Ga", 0.8651, 0.3748, 0.7195], ["O", 0.257, 0.9788, 0.7406], ["O", 0.3414, 0.174, 0.6275], ["La", 0.0326, 0.6446, 0.6594], ["O", 0.3457, 0.1696, 0.9646], ["O", 0.7907, 0.1347, 0.6267], ["O", 0.1692, 0.8601, 0.9656], ["O", 0.2503, 0.6465, 0.8404], ["La", 0.5593, 0.2199, 0.6649], ["La", 0.4977, 0.6539, 0.9324], ["O", 0.4387, 0.6294, 0.6814], ["O", 0.1767, 0.3416, 0.6279], ["O", 0.6695, 0.8397, 0.9627], ["O", 0.273, 0.1, 0.8034], ["O", 0.5535, 0.8946, 0.8462], ["O", 0.6323, 0.0327, 0.9042], ["O", 0.2699, 0.0556, 0.6809], ["O", 0.5183, 0.0206, 0.6984], ["O", 0.3259, 0.6655, 0.6291], ["O", 0.0198, 0.0152, 0.6301], ["Ga", 0.0313, 0.0054, 0.8784], ["O", 0.0496, 0.7356, 0.9176], ["La", 0.9936, 0.96, 0.7807], ["La", 0.5272, 0.8683, 0.6606], ["Ga", 0.5601, 0.5222, 0.8705], ["O", 0.7521, 0.4641, 0.7915], ["O", 0.5003, 0.3828, 0.6876], ["O", 0.8185, 0.316, 0.6831], ["La", 0.6618, 0.6167, 0.6628], ["Ga", 0.9627, 0.6725, 0.7287], ["Ga", 0.008, 0.8487, 0.9447], ["O", 0.5027, 0.0054, 0.797], ["O", 0.1766, 0.429, 0.6807], ["O", 0.9996, 0.7301, 0.766]]}, "structure_after_r2scan": {"lattice_angstrom": [[9.228, 5.328, 0.0], [-9.228, 5.328, 0.0], [0.0, 0.0, 46.218]], "sites_fractional": [["Si", 0.9966, 0.4914, 0.5926], ["Si", 0.167, 0.8348, 0.5919], ["Si", 0.0024, 0.0012, 0.5936], ["Si", 0.1653, 0.331, 0.5915], ["Si", 0.3303, 0.6655, 0.5931], ["Si", 0.3363, 0.1695, 0.5921], ["Si", 0.494, 0.4975, 0.5923], ["Si", 0.6677, 0.8275, 0.5942], ["Si", 0.4985, 0.002, 0.5936], ["Si", 0.6675, 0.3394, 0.5933], ["Si", 0.838, 0.6652, 0.5939], ["Si", 0.823, 0.1597, 0.5924], ["C", 0.1642, 0.6652, 0.58], ["C", 0.3329, 0.0001, 0.579], ["C", 0.1674, 0.166, 0.579], ["C", 0.3304, 0.5004, 0.5787], ["C", 0.5004, 0.833, 0.5808], ["C", 0.4996, 0.335, 0.579], ["C", 0.667, 0.6621, 0.5802], ["C", 0.8327, 0.9963, 0.5802], ["C", 0.6626, 0.1686, 0.5793], ["C", 0.8355, 0.5001, 0.5791], ["C", 0.0, 0.8341, 0.5796], ["C", 0.9959, 0.3262, 0.5791], ["Si", 0.1661, 0.6665, 0.5386], ["Si", 0.3334, 0.0001, 0.5383], ["Si", 0.1665, 0.1662, 0.5383], ["Si", 0.3329, 0.5003, 0.5382], ["Si", 0.5002, 0.8334, 0.5392], ["Si", 0.5, 0.3336, 0.5384], ["Si", 0.667, 0.6656, 0.5389], ["Si", 0.8334, 0.999, 0.5389], ["Si", 0.6657, 0.1673, 0.5386], ["Si", 0.8336, 0.5, 0.5386], ["Si", 0.9996, 0.8335, 0.5386], ["Si", 0.9988, 0.3317, 0.5384], ["C", 0.1667, 0.5, 0.525], ["C", 0.3333, 0.8333, 0.525], ["C", 0.1667, 1.0, 0.525], ["C", 0.3333, 0.3333, 0.525], ["C", 0.5, 0.6667, 0.525], ["C", 0.5, 0.1667, 0.525], ["C", 0.6667, 0.5, 0.525], ["C", 0.8333, 0.8333, 0.525], ["C", 0.6667, 1.0, 0.525], ["C", 0.8333, 0.3333, 0.525], ["C", 0.0, 0.6667, 0.525], ["C", 0.0, 0.1667, 0.525], ["Si", 0.1667, 0.5, 0.484], ["Si", 0.3333, 0.8333, 0.484], ["Si", 0.1667, 1.0, 0.484], ["Si", 0.3333, 0.3333, 0.484], ["Si", 0.5, 0.6667, 0.484], ["Si", 0.5, 0.1667, 0.484], ["Si", 0.6667, 0.5, 0.484], ["Si", 0.8333, 0.8333, 0.484], ["Si", 0.6667, 1.0, 0.484], ["Si", 0.8333, 0.3333, 0.484], ["Si", 0.0, 0.6667, 0.484], ["Si", 0.0, 0.1667, 0.484], ["C", 0.1667, 0.6667, 0.4703], ["C", 0.3333, 0.0, 0.4703], ["C", 0.1667, 0.1667, 0.4703], ["C", 0.3333, 0.5, 0.4703], ["C", 0.5, 0.8333, 0.4703], ["C", 0.5, 0.3333, 0.4703], ["C", 0.6667, 0.6667, 0.4703], ["C", 0.8333, 0.0, 0.4703], ["C", 0.6667, 0.1667, 0.4703], ["C", 0.8333, 0.5, 0.4703], ["C", 0.0, 0.8333, 0.4703], ["C", 0.0, 0.3333, 0.4703], ["Si", 0.1667, 0.6667, 0.4295], ["Si", 0.3333, 0.0, 0.4295], ["Si", 0.1667, 0.1667, 0.4295], ["Si", 0.3333, 0.5, 0.4295], ["Si", 0.5, 0.8333, 0.4295], ["Si", 0.5, 0.3333, 0.4295], ["Si", 0.6667, 0.6667, 0.4295], ["Si", 0.8333, 0.0, 0.4295], ["Si", 0.6667, 0.1667, 0.4295], ["Si", 0.8333, 0.5, 0.4295], ["Si", 0.0, 0.8333, 0.4295], ["Si", 0.0, 0.3333, 0.4295], ["C", 1.0, 0.5, 0.416], ["C", 0.1667, 0.8333, 0.416], ["C", 0.0, 0.0, 0.416], ["C", 0.1667, 0.3333, 0.416], ["C", 0.3333, 0.6667, 0.416], ["C", 0.3333, 0.1667, 0.416], ["C", 0.5, 0.5, 0.416], ["C", 0.6667, 0.8333, 0.416], ["C", 0.5, 1.0, 0.416], ["C", 0.6667, 0.3333, 0.416], ["C", 0.8333, 0.6667, 0.416], ["C", 0.8333, 0.1667, 0.416], ["Si", 1.0, 0.5, 0.375], ["Si", 0.1667, 0.8333, 0.375], ["Si", 0.0, 0.0, 0.375], ["Si", 0.1667, 0.3333, 0.375], ["Si", 0.3333, 0.6667, 0.375], ["Si", 0.3333, 0.1667, 0.375], ["Si", 0.5, 0.5, 0.375], ["Si", 0.6667, 0.8333, 0.375], ["Si", 0.5, 1.0, 0.375], ["Si", 0.6667, 0.3333, 0.375], ["Si", 0.8333, 0.6667, 0.375], ["Si", 0.8333, 0.1667, 0.375], ["C", 0.1667, 0.6667, 0.3614], ["C", 0.3333, 0.0, 0.3614], ["C", 0.1667, 0.1667, 0.3614], ["C", 0.3333, 0.5, 0.3614], ["C", 0.5, 0.8333, 0.3614], ["C", 0.5, 0.3333, 0.3614], ["C", 0.6667, 0.6667, 0.3614], ["C", 0.8333, 0.0, 0.3614], ["C", 0.6667, 0.1667, 0.3614], ["C", 0.8333, 0.5, 0.3614], ["C", 0.0, 0.8333, 0.3614], ["C", 0.0, 0.3333, 0.3614], ["H", 0.1667, 0.6667, 0.3382], ["H", 0.3333, 0.0, 0.3382], ["H", 0.1667, 0.1667, 0.3382], ["H", 0.3333, 0.5, 0.3382], ["H", 0.5, 0.8333, 0.3382], ["H", 0.5, 0.3333, 0.3382], ["H", 0.6667, 0.6667, 0.3382], ["H", 0.8333, 0.0, 0.3382], ["H", 0.6667, 0.1667, 0.3382], ["H", 0.8333, 0.5, 0.3382], ["H", 0.0, 0.8333, 0.3382], ["H", 0.0, 0.3333, 0.3382], ["Si", 0.9994, 0.5005, 0.9998], ["Si", 0.1688, 0.8379, 0.0012], ["Si", 0.9999, 0.0004, 0.0004], ["Si", 0.1664, 0.3324, 0.0001], ["Si", 0.335, 0.6687, 0.0013], ["Si", 0.3346, 0.1655, 0.9999], ["Si", 0.4973, 0.4961, 0.0012], ["Si", 0.6686, 0.8353, 0.9988], ["Si", 0.5041, 0.001, 0.0009], ["Si", 0.6653, 0.3343, 0.9988], ["Si", 0.8353, 0.6683, 0.999], ["Si", 0.8353, 0.1717, 0.9999], ["C", 0.1667, 0.6683, 0.0133], ["C", 0.3361, 0.0011, 0.0141], ["C", 0.1677, 0.1667, 0.0131], ["C", 0.333, 0.5002, 0.014], ["C", 0.5024, 0.8333, 0.0138], ["C", 0.5001, 0.3322, 0.0139], ["C", 0.6673, 0.6667, 0.0123], ["C", 0.8335, 0.0019, 0.0131], ["C", 0.6682, 0.1704, 0.0134], ["C", 0.8329, 0.5006, 0.0123], ["C", 0.9995, 0.8334, 0.0139], ["C", 0.0019, 0.3362, 0.0139], ["Si", 0.1664, 0.6667, 0.0544], ["Si", 0.3339, 0.0004, 0.0546], ["Si", 0.1668, 0.1667, 0.0542], ["Si", 0.333, 0.4998, 0.0547], ["Si", 0.5007, 0.8331, 0.0545], ["Si", 0.5001, 0.3326, 0.0545], ["Si", 0.6671, 0.6669, 0.0539], ["Si", 0.833, 0.0002, 0.0541], ["Si", 0.6669, 0.1678, 0.0542], ["Si", 0.8331, 0.4998, 0.054], ["Si", 0.9995, 0.833, 0.0545], ["Si", 0.0003, 0.3338, 0.0544], ["C", 0.1667, 0.5, 0.068], ["C", 0.3333, 0.8333, 0.068], ["C", 0.1667, 1.0, 0.068], ["C", 0.3333, 0.3333, 0.068], ["C", 0.5, 0.6667, 0.068], ["C", 0.5, 0.1667, 0.068], ["C", 0.6667, 0.5, 0.068], ["C", 0.8333, 0.8333, 0.068], ["C", 0.6667, 1.0, 0.068], ["C", 0.8333, 0.3333, 0.068], ["C", 0.0, 0.6667, 0.068], ["C", 0.0, 0.1667, 0.068], ["Si", 0.1667, 0.5, 0.109], ["Si", 0.3333, 0.8333, 0.109], ["Si", 0.1667, 1.0, 0.109], ["Si", 0.3333, 0.3333, 0.109], ["Si", 0.5, 0.6667, 0.109], ["Si", 0.5, 0.1667, 0.109], ["Si", 0.6667, 0.5, 0.109], ["Si", 0.8333, 0.8333, 0.109], ["Si", 0.6667, 1.0, 0.109], ["Si", 0.8333, 0.3333, 0.109], ["Si", 0.0, 0.6667, 0.109], ["Si", 0.0, 0.1667, 0.109], ["C", 0.1667, 0.6667, 0.1226], ["C", 0.3333, 0.0, 0.1226], ["C", 0.1667, 0.1667, 0.1226], ["C", 0.3333, 0.5, 0.1226], ["C", 0.5, 0.8333, 0.1226], ["C", 0.5, 0.3333, 0.1226], ["C", 0.6667, 0.6667, 0.1226], ["C", 0.8333, 0.0, 0.1226], ["C", 0.6667, 0.1667, 0.1226], ["C", 0.8333, 0.5, 0.1226], ["C", 0.0, 0.8333, 0.1226], ["C", 0.0, 0.3333, 0.1226], ["Si", 0.1667, 0.6667, 0.1634], ["Si", 0.3333, 0.0, 0.1634], ["Si", 0.1667, 0.1667, 0.1634], ["Si", 0.3333, 0.5, 0.1634], ["Si", 0.5, 0.8333, 0.1634], ["Si", 0.5, 0.3333, 0.1634], ["Si", 0.6667, 0.6667, 0.1634], ["Si", 0.8333, 0.0, 0.1634], ["Si", 0.6667, 0.1667, 0.1634], ["Si", 0.8333, 0.5, 0.1634], ["Si", 0.0, 0.8333, 0.1634], ["Si", 0.0, 0.3333, 0.1634], ["C", 1.0, 0.5, 0.1769], ["C", 0.1667, 0.8333, 0.1769], ["C", 0.0, 0.0, 0.1769], ["C", 0.1667, 0.3333, 0.1769], ["C", 0.3333, 0.6667, 0.1769], ["C", 0.3333, 0.1667, 0.1769], ["C", 0.5, 0.5, 0.1769], ["C", 0.6667, 0.8333, 0.1769], ["C", 0.5, 1.0, 0.1769], ["C", 0.6667, 0.3333, 0.1769], ["C", 0.8333, 0.6667, 0.1769], ["C", 0.8333, 0.1667, 0.1769], ["Si", 1.0, 0.5, 0.2179], ["Si", 0.1667, 0.8333, 0.2179], ["Si", 0.0, 0.0, 0.2179], ["Si", 0.1667, 0.3333, 0.2179], ["Si", 0.3333, 0.6667, 0.2179], ["Si", 0.3333, 0.1667, 0.2179], ["Si", 0.5, 0.5, 0.2179], ["Si", 0.6667, 0.8333, 0.2179], ["Si", 0.5, 1.0, 0.2179], ["Si", 0.6667, 0.3333, 0.2179], ["Si", 0.8333, 0.6667, 0.2179], ["Si", 0.8333, 0.1667, 0.2179], ["C", 0.1667, 0.6667, 0.2316], ["C", 0.3333, 0.0, 0.2316], ["C", 0.1667, 0.1667, 0.2316], ["C", 0.3333, 0.5, 0.2316], ["C", 0.5, 0.8333, 0.2316], ["C", 0.5, 0.3333, 0.2316], ["C", 0.6667, 0.6667, 0.2316], ["C", 0.8333, 0.0, 0.2316], ["C", 0.6667, 0.1667, 0.2316], ["C", 0.8333, 0.5, 0.2316], ["C", 0.0, 0.8333, 0.2316], ["C", 0.0, 0.3333, 0.2316], ["H", 0.1667, 0.6667, 0.2547], ["H", 0.3333, 0.0, 0.2547], ["H", 0.1667, 0.1667, 0.2547], ["H", 0.3333, 0.5, 0.2547], ["H", 0.5, 0.8333, 0.2547], ["H", 0.5, 0.3333, 0.2547], ["H", 0.6667, 0.6667, 0.2547], ["H", 0.8333, 0.0, 0.2547], ["H", 0.6667, 0.1667, 0.2547], ["H", 0.8333, 0.5, 0.2547], ["H", 0.0, 0.8333, 0.2547], ["H", 0.0, 0.3333, 0.2547], ["O", 0.0031, 0.431, 0.8049], ["Ga", 0.1613, 0.4934, 0.9501], ["La", 0.3684, 0.95, 0.9311], ["O", 0.5158, 0.7147, 0.7852], ["La", 0.8222, 0.5068, 0.9231], ["O", 0.2633, 0.7455, 0.6907], ["O", 0.4859, 0.4785, 0.9656], ["Ga", 0.5267, 0.5562, 0.7978], ["O", 0.6666, 0.8089, 0.6294], ["O", 0.0279, 0.0729, 0.6947], ["O", 0.6377, 0.6019, 0.8302], ["O", 0.5311, 0.2226, 0.7614], ["Ga", 0.9016, 0.06, 0.8378], ["La", 0.2766, 0.2525, 0.7053], ["La", 0.7256, 0.2013, 0.7926], ["O", 0.7948, 0.1594, 0.8437], ["O", 0.0824, 0.1861, 0.8179], ["Ga", 0.1418, 0.6443, 0.8975], ["O", 0.451, 0.1796, 0.9128], ["O", 0.997, 0.4759, 0.6278], ["O", 0.2053, 0.1816, 0.7553], ["O", 0.995, 0.9894, 0.965], ["Ga", 0.6543, 0.4162, 0.7581], ["La", 0.8395, 0.0418, 0.9312], ["O", 0.7635, 0.5721, 0.8749], ["O", 0.9976, 0.1371, 0.8756], ["O", 0.9089, 0.8898, 0.8478], ["Ga", 0.8306, 0.6899, 0.8436], ["O", 0.6671, 0.3619, 0.6281], ["O", 0.9452, 0.7384, 0.6983], ["O", 0.7137, 0.8075, 0.6919], ["Ga", 0.4033, 0.7021, 0.8644], ["O", 0.2138, 0.0171, 0.8665], ["O", 0.9475, 0.9003, 0.9127], ["O", 0.8466, 0.8581, 0.7449], ["La", 0.9636, 0.1986, 0.6596], ["O", 0.3164, 0.7987, 0.8838], ["O", 0.891, 0.2573, 0.7528], ["O", 0.4945, 0.6219, 0.8819], ["O", 0.0436, 0.5254, 0.7158], ["Ga", 0.6312, 0.0442, 0.867], ["O", 0.9903, 0.7154, 0.8226], ["O", 0.4053, 0.3192, 0.8559], ["O", 0.3059, 0.5245, 0.7372], ["O", 0.0033, 0.5019, 0.9635], ["O", 0.9743, 0.4785, 0.8858], ["Ga", 0.4865, 0.3187, 0.9438], ["Ga", 0.9475, 0.5665, 0.7967], ["O", 0.329, 0.6611, 0.9652], ["Ga", 0.3254, 0.9313, 0.7068], ["O", 0.6591, 0.3462, 0.9627], ["Ga", 0.2384, 0.5673, 0.7043], ["Ga", 0.4001, 0.1659, 0.8757], ["O", 0.3452, 0.4016, 0.802], ["O", 0.169, 0.8445, 0.6283], ["O", 0.4724, 0.495, 0.6281], ["La", 0.3038, 0.889, 0.8312], ["La", 0.0599, 0.3849, 0.8536], ["O", 0.4994, 0.0974, 0.8545], ["Ga", 0.2784, 0.2341, 0.8228], ["Ga", 0.3137, 0.4948, 0.6479], ["O", 0.5647, 0.4625, 0.9138], ["Ga", 0.1884, 0.0149, 0.6447], ["O", 0.8419, 0.183, 0.9651], ["Ga", 0.9019, 0.8896, 0.7061], ["Ga", 0.5989, 0.875, 0.807], ["O", 0.7997, 0.9779, 0.8022], ["Ga", 0.336, 0.1139, 0.7648], ["La", 0.1411, 0.3666, 0.772], ["O", 0.166, 0.3382, 0.9645], ["O", 0.8492, 0.6759, 0.9626], ["La", 0.566, 0.7118, 0.7338], ["O", 0.4919, 0.0047, 0.629], ["O", 0.512, 0.9957, 0.9661], ["O", 0.8548, 0.6662, 0.6295], ["O", 0.5839, 0.5369, 0.7603], ["O", 0.228, 0.5421, 0.9131], ["O", 0.7832, 0.4581, 0.7287], ["Ga", 0.8685, 0.3403, 0.7203], ["O", 0.2578, 0.9539, 0.7415], ["O", 0.3414, 0.1704, 0.6277], ["La", 0.0423, 0.6448, 0.6588], ["O", 0.3445, 0.1644, 0.9644], ["O", 0.7963, 0.14, 0.627], ["O", 0.1706, 0.8544, 0.9657], ["O", 0.251, 0.6151, 0.84], ["La", 0.5686, 0.2058, 0.6649], ["La", 0.5045, 0.6467, 0.9326], ["O", 0.4345, 0.6129, 0.6811], ["O", 0.1715, 0.3345, 0.6272], ["O", 0.67, 0.8341, 0.9628], ["O", 0.2731, 0.0736, 0.804], ["O", 0.5503, 0.8647, 0.8459], ["O", 0.63, 0.9933, 0.904], ["O", 0.2734, 0.0387, 0.6808], ["O", 0.5164, 0.0016, 0.6984], ["O", 0.3215, 0.6566, 0.6294], ["O", 0.0231, 0.013, 0.6299], ["Ga", 0.0375, 0.985, 0.8794], ["O", 0.0574, 0.7283, 0.9175], ["La", 0.9937, 0.9253, 0.7815], ["La", 0.5235, 0.8519, 0.6607], ["Ga", 0.5643, 0.5016, 0.8714], ["O", 0.752, 0.4366, 0.7928], ["O", 0.5066, 0.3676, 0.6881], ["O", 0.8118, 0.2692, 0.6849], ["La", 0.6591, 0.5969, 0.6613], ["Ga", 0.9612, 0.6375, 0.729], ["Ga", 0.01, 0.8401, 0.9452], ["O", 0.5108, 0.9801, 0.7972], ["O", 0.1779, 0.403, 0.6808], ["O", 0.0028, 0.6979, 0.7661]]}, "definitions": "The barrier for holes is the channel's valence edge less the insulator's, and that for electrons is the insulator's conduction edge less the channel's. By our own rule, the glass's valence edge passes over one filled level for every 20 anions, which in oxides usually puts it 0.2 to 0.7 eV under the highest, and with nitrogen can put it further. Its conduction edge passes over up to as many empty levels that are spread over fewer than ten atoms.", "run_times": ["r²SCAN and HSE06 on the channel's crystal (8 atoms): 8 s on 16 vCPUs (Intel Xeon).", "melt, quench and vibrations of the glass with PET-MAD, 6 runs (105 atoms): 949 to 1,960 s each on 4 vCPUs (AMD EPYC, Intel Xeon).", "r²SCAN relaxation of the glass in the DFT code, 6 runs (105 atoms): 133 to 322 s each on 16 vCPUs (AMD EPYC).", "levels of the glass in the DFT code, once with HSE06 and twice with dielectric-dependent PBE0, 6 runs (105 atoms): 443 to 688 s each on 16 vCPUs (AMD EPYC, Intel Xeon).", "melt and quench of the insulator on the channel with PET-MAD, 10 runs (280 atoms): 864 to 2,661 s each on 16 vCPUs (AMD EPYC, Intel Xeon).", "r²SCAN relaxation of the stack in the DFT code, 10 runs (376 atoms): 173 to 838 s each on 16 vCPUs (Intel Xeon)."]}